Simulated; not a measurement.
{"step": "RuCl2(CO)3* + SiH3* → RuCl(CO)3* + SiH3Cl*", "face": "CsCl-type RuSi(110)", "about": "Part of a network of reactions for the thermal atomic layer deposition of RuSi on itself. The slab was cut from the crystal at rev-vdW-DF2's lattice (a = 2.931 Å), and is 6.3 Å thick, with its lowest 50% of atoms held and Ru and Si outermost. In rev-vdW-DF2 it had the lowest surface energy of 8 endings of 5 low-index faces that aren't polar, each in its smallest cell, at chemical potentials midway between those of the film's equilibria with its two neighbouring solids. In rev-vdW-DF2's tests of this slab with Cl, CO and an adatom, a finer k-mesh than the energies' moved an energy of adsorption by up to 0.03 eV (1.5%), a wider cell (where the site was the same) by 0.02 eV (1.1%), and more held layers by 0.04 eV (2.2%), where the percentages are of those energies' mean size. The film is taken to be this form of the crystal, though it may grow in another, or be amorphous.", "method": "Plane-wave PAW DFT in our DFT code. rev-vdW-DF2 made the structures and vibrations, from starts that learned potentials proposed, and r²SCAN+rVV10, optB88-vdW and RPBE are single points on those structures. optB88-vdW is close kin to rev-vdW-DF2, so their agreement shows little, and RPBE has no dispersion, so it binds large fragments too weakly. A star marks what is adsorbed. Each fragment is alone in its cell on a clean face, where a film that grows is crowded and rough. Energies are electronic, with no zero-point energy unless they say so. The slab is Ru56Si56, with its lowest 56 atoms held, in a cell of 1.70 nm² by 25 Å, with a dipole correction. Its k-mesh is 2×2 shifted for structures and 3×3 for energies, which are extrapolated from a Gaussian smearing of 0.2 eV. Each energy had a search for lower electronic states. rev-vdW-DF2's also tested for a magnet, and the other methods have spin only where it found one. Wavenumbers are with the slab held still, so by the reduced mass the stretch of a bond to one of its atoms is too low, by up to about half where that atom is much the lighter. Reactants and products are each at their lowest found, and apart, from runs that aren't among those timed here. For a metal complex that any cycle doses, a whole silane, H2, O2, O3 and N2O, that is only among the forms in which it lands from the gas. Atoms count as bonded within 1.22 times the sum of their covalent radii plus 0.1 Å, and hollows of different stacking aren't told apart.", "search": "The learned potential PET-MAD began 54 scans and 120 guesses with the bonds half made, and refined the lowest, which it also tried at 72 other places. Another learned potential climbed from 32 copies of the lowest tops. DFT tried 3 of the lowest paths, and a lower one may exist. Moves between sites and conformers are taken to be faster than the step. One calculator jumped between all these structures, which is the likely cause of any warning on its trajectory's energy. This is a second and harder search, whose top is given in place of the first one's.", "known_errors": ["Against 15 barriers of small molecules on Ru, Rh, Ir and NiAl, derived from measurements (three are those of functionals that match molecular beams, one of them RPBE), the mean absolute error was 0.41 eV (46% of the mean size) in rev-vdW-DF2, 0.50 (55%) in r²SCAN+rVV10, 0.35 (39%) in optB88-vdW and 0.16 (18%) in RPBE. On average rev-vdW-DF2 put the 7 from the gas 0.56 eV (77%) too low, the 5 splittings on the surface 0.29 eV (31%) too low and the 3 recombinations 0.28 eV (22%) too high. In rev-vdW-DF2, 29 differences between them of over 0.2 eV (0.87 on average) were 58% off, and 86% had the right sign. So rev-vdW-DF2 missed our pass mark (0.2 eV and 25%, with differences under 50% off and 85% right in sign). RPBE met it. Trends between faces are barely tested. No measured case had a halogen, a precursor or a large ligand, or was on Mo or a silicide.", "In all 26 whole reactions that were checked against tabulated enthalpies (of metal halides, carbonyls and RuO₄), all four methods put the way from the gaseous precursor to the film too far uphill, by a mean 1.6 to 1.9 eV a molecule (47% to 57% of the mean size). Their spread doesn't show this error, and how it's shared among the steps is unknown.", "A random 162 steps were searched again on PET-MAD alone, about three times as hard and from another seed. In rev-vdW-DF2 its top was over 0.1 eV lower (about 14% of a typical barrier) in 24, and that much higher in 11. Only 10 of the lower ones were converged saddles that lead to the products, and those were at most 0.5 eV lower.", "As a test of the program alone, VASP made r²SCAN+rVV10 single points on the same structures for 1099 steps of smaller fragments without spin. Its barriers differed from our DFT code's by a mean 0.004 eV (0.6% of their mean size), and by at most 0.03."], "outcome": "The top is a saddle that was converged on DFT's forces, with a negative curvature along its mode. DFT relaxations from its two sides gave the structures before and after it. Those could stop at 0.05 eV/Å, so either may be a shelf and no true minimum.", "top_above_the_reactants_eV": {"rev-vdW-DF2": 1.0, "r²SCAN+rVV10": 1.16, "optB88-vdW": 0.83, "RPBE": 1.01, "range": "0.33 eV, 33% of their mean size (0.33 eV without RPBE)"}, "reaction_energy_eV": {"rev-vdW-DF2": -0.49, "r²SCAN+rVV10": -0.6, "optB88-vdW": -0.44, "RPBE": -0.72, "range": "0.28 eV, 50% of their mean size (0.16 eV without RPBE)", "signs": "agree"}, "rates": {"about": "By transition-state theory, at kT/h over the highest in free energy of the top and the two sides, with no tunnelling, diffusion or count of equivalent paths. Where two fragments meet, a constant is per site, and is to be multiplied by both coverages. The adsorbate's atoms vibrate harmonically on a rigid slab, with imaginary modes and those under 50 cm⁻¹ raised to that, which understates the entropy of what is loosely bound.", "°C": [200, 300, 400], "forward": {"rev-vdW-DF2_zero_point_change_to_the_top_eV": -0.02, "rev-vdW-DF2_prefactor_over_the_top_at_300_°C_per_s": "3.9e+12", "log10_rate_constant_per_s": {"rev-vdW-DF2": [2.1, 3.9, 5.2], "r²SCAN+rVV10": [0.4, 2.5, 4.0], "optB88-vdW": [4.0, 5.5, 6.6], "RPBE": [2.0, 3.9, 5.2], "range": [3.6, 3.0, 2.6], "range_without_RPBE": [3.6, 3.0, 2.6]}}, "backward": {"rev-vdW-DF2_zero_point_change_to_the_top_eV": -0.01, "rev-vdW-DF2_prefactor_over_the_top_at_300_°C_per_s": "4.8e+12", "log10_rate_constant_per_s": {"rev-vdW-DF2": [-3.2, -0.4, 1.6], "r²SCAN+rVV10": [-6.0, -2.8, -0.4], "optB88-vdW": [-0.7, 1.7, 3.3], "RPBE": [-5.6, -2.4, -0.1], "range": [5.3, 4.5, 3.7], "range_without_RPBE": [5.3, 4.5, 3.7]}}}, "in_rev-vdW-DF2": {"apart": {"RuCl2(CO)3*": "Ru to 2 Ru and 1 Si; C to 1 Ru (×2); Cl to 1 Ru (×2)", "SiH3*": "Si to 2 Ru; H to 1 Ru", "RuCl(CO)3*": "Ru to 2 Ru and 1 Si; C to 1 Ru (×2); Cl to 1 Ru", "SiH3Cl*": "Si to 2 Ru; H to 1 Ru (×2)"}, "along_the_path": {"before": {"eV_against_the_top_on_the_structures_mesh": -0.97, "parting_Ru1–Cl8_Å": 2.53, "forming_Cl8–Si10_Å": 4.17, "bonded": "Ru to 2 Ru and 1 Si; C to 1 Ru (×2); Cl to 1 Ru (×2); Si to 2 Ru; H to 1 Ru"}, "top": {"eV_against_the_top_on_the_structures_mesh": 0.0, "parting_Ru1–Cl8_Å": 2.87, "forming_Cl8–Si10_Å": 2.64, "bonded": "Ru to 2 Ru and 1 Si; C to 1 Ru (×2); Cl to 1 Ru (×2); Si to 1 Ru and 2 Si; H to 1 Si"}, "after": {"eV_against_the_top_on_the_structures_mesh": -0.37, "parting_Ru1–Cl8_Å": 3.77, "forming_Cl8–Si10_Å": 2.21, "bonded": "Ru to 2 Ru and 1 Si; C to 1 Ru (×2); Cl to 1 Ru (×2); Si to 1 Ru; H to 1 Si"}}, "at_the_top": {"bonds_to_the_slab_Å": {"Ru1–Si(s)": [2.45], "Ru1–Ru(s)": [2.95, 2.97], "C4–Ru(s)": [2.13], "C6–Ru(s)": [2.24], "Cl8–Ru(s)": [2.51], "Cl9–Ru(s)": [2.54], "Si10–Ru(s)": [2.42], "Si10–Si(s)": [2.67, 2.91], "H11–Si(s)": [1.62]}, "own_bonds_Å": {"Ru1–C2": 1.95, "C2–O3": 1.15, "Ru1–C4": 1.99, "C4–O5": 1.18, "Ru1–C6": 1.97, "C6–O7": 1.18, "Ru1–Cl9": 2.53, "Cl8–Si10": 2.64, "Si10–H11": 1.85, "Si10–H12": 1.5, "Si10–H13": 1.49}, "bader_charge_e": -1.24, "bader_charges_e": {"Ru1": 0.61, "C2": 1.0, "O3": -1.08, "C4": 0.77, "O5": -1.1, "C6": 0.78, "O7": -1.1, "Cl8": -0.54, "Cl9": -0.48, "Si10": 1.79}, "work_function_eV": {"clean": 5.13, "with_it": 5.43}, "d_band_centre_of_the_bonded_atoms_when_clean_eV": -1.32, "largest_move_of_a_slab_atom_Å": 0.55, "wavenumbers_cm-1": "106i 48 51 55 72 82 93 99 114 132 142 152 179 192 200 219 224 289 313 364 396 397 426 438 450 452 494 517 553 605 733 877 974 1517 1773 1810 2027 2115 2141", "structure_Å": "Ru1 0.00 0.00 2.16; C2 0.06 0.01 4.11; O3 0.08 0.03 5.26; C4 -1.96 0.35 2.10; O5 -2.84 0.51 2.88; C6 0.37 1.93 2.20; O7 0.55 2.88 2.87; Cl8 2.68 -1.00 2.35; Cl9 -0.28 -2.52 2.22; Si10 4.54 0.86 2.19; H11 5.27 2.56 2.14; H12 5.34 0.42 3.37; H13 3.37 1.67 2.64; Si(s) 0.48 -0.67 -0.14; Ru(s) -1.96 0.25 -0.03; Ru(s) 0.41 1.94 -0.05; Ru(s) 2.87 -1.51 -0.10; Ru(s) 0.42 -3.24 -0.11; Si(s) 5.33 2.81 0.54; Si(s) 2.85 1.20 -0.15; Ru(s) 5.16 0.31 -0.08"}}, "notes": ["Whatever has over nine atoms other than H is in a wider cell than the rest. Each energy is taken against its own cell's clean slab.", "Past the top further bonds part, to give RuCl(CO)3* + SiH2Cl* + H*, so the path doesn't end at the equation's products, and any backward rate follows only from detailed balance."], "run_times": ["a search for a fragment's poses with the learned potential PET-MAD (121 atoms): 3,788 s on 16 vCPUs (Intel Xeon 6975P-C).", "a search for a step's saddles with the learned potential PET-MAD (125 atoms): 6,340 s on 16 vCPUs (AMD EPYC 9755).", "rev-vdW-DF2 search for a saddle and its ends in our DFT code, with the learned potential PET-MAD choosing the steps, 2 runs (125 atoms): 1,334 to 5,641 s each on 16 vCPUs (AMD EPYC, Intel Xeon).", "rev-vdW-DF2 relaxation of a slab in our DFT code (112 atoms): 51 s on 16 vCPUs (AMD EPYC).", "rev-vdW-DF2 single point on a slab in our DFT code, with a search for lower electronic states, 3 runs (112 to 125 atoms): 32 to 483 s each on 16 vCPUs (AMD EPYC).", "r²SCAN+rVV10 single point on a slab in our DFT code, with a search for lower electronic states, 2 runs (112 to 125 atoms): 232 to 262 s each on 16 vCPUs (AMD EPYC).", "optB88-vdW single point on a slab in our DFT code, with a search for lower electronic states, 2 runs (112 to 125 atoms): 64 to 78 s each on 16 vCPUs (AMD EPYC).", "RPBE single point on a slab in our DFT code, with a search for lower electronic states, 2 runs (112 to 125 atoms): 51 to 107 s each on 16 vCPUs (AMD EPYC, Intel Xeon).", "searches for saddles and their ends with a learned potential, and not DFT (125 atoms): 19 s on one shared H100.", "rev-vdW-DF2 force constants of an adsorbate by finite differences in our DFT code, 3 runs (125 atoms): 487 to 722 s each on 16 vCPUs (AMD EPYC)."]}